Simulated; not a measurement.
{"formula": "Li3Mn3CrO8", "space_group": "C2/m", "property": "magnetic ground state among collinear orders", "method": {"name": "r²SCAN+U (U = 1.7 eV on Mn and 1 eV on Cr)", "program": "dft", "known_error": "On oxides and halides with a U in our tests, it told rightly whether a magnet has a net moment or is an antiferromagnet in 158 of 184, missed measured ordered moments by 0.3 μB on average, and gave an order to 10 of 11 that really have none. Its competing phases and elements may have used any of our builds. Put on one zero, their energies agreed within 0.13 meV per atom in nine of ten, but about one magnetic run in fifty ended in another state."}, "notes": ["The moments are spins alone, and a site's is that within a sphere whose radius is about 0.4 of its atom's shortest bond.", "A label such as Mn1 counts that element's sites, in the structure's order.", "In our tests on oxides, the gap in r²SCAN with a U missed measured ones by 0.5 eV on average, and was about as often too wide as too narrow."], "caution": "Some of these results are doubtful; see the notes after them.", "structure": {"cell": {"a": 10.017, "b": 5.885, "c": 6.022, "beta": 126.38}, "sites": [["Li", "2a", 0, 0, 0], ["Li", "4e", 0.25, 0.25, 0], ["Mn", "2d", 0, 0.5, 0.5], ["Mn", "4f", 0.25, 0.25, 0.5], ["Cr", "2c", 0, 0, 0.5], ["O", "4i", 0.2422, 0, 0.7018], ["O", "4i", 0.2642, 0, 0.2484], ["O", "8j", 0.0085, 0.254, 0.2927]], "relaxed_in": "r²SCAN+U (U = 1.7 eV on Mn and 1 eV on Cr)", "starting_structure": "a calculated one from the Alexandria database"}, "values": {"magnetic_order": "antiferromagnetic", "kind_of_order_is_decided_in_this_method": false, "net_moment_μB_per_formula_unit": 0.0, "site_moments_μB": {"Mn1": [2.66, -2.66], "Mn2": [3.34, -3.34], "Cr": [2.37, -2.37], "O1": [0.03, -0.03], "O2": [0.12, -0.12]}, "list_of_orders": [{"order": "Cr opposed to Mn (spins opposed in none of the Mn1–Mn2 pairs at 2.92 Å, all of the Cr–Mn2 pairs at 2.92 Å and all of the Cr–Mn1 pairs at 5.05 Å)", "energy_meV_per_magnetic_atom": -12.7}, {"order": "the ground state's order (spins opposed in all of the Mn1–Mn2 pairs at 2.92 Å, all of the Cr–Mn2 pairs at 2.92 Å and half of the Cr–Mn1 pairs at 5.05 Å)", "energy_meV_per_magnetic_atom": -11.7}, {"order": "spins opposed in none of the Mn1–Mn2 pairs at 2.92 Å, all of the Cr–Mn2 pairs at 2.92 Å and half of the Cr–Mn1 pairs at 5.05 Å", "energy_meV_per_magnetic_atom": -11.7}, {"order": "parallel spins", "energy_meV_per_magnetic_atom": 0}]}, "ground_state": {"method": "r²SCAN+U", "program": "dft", "energy_above_hull_meV_per_atom": 81}, "notes_on_the_results": {"notes": ["By their coarse meshes of k-points, the list's energies can be several meV off.", "The magnetic order is undecided, since the lowest states are too close to rank with confidence. One of them has a net moment of 8.0 μB per formula unit, and the values are for another. Spins are opposed in all of the Cr–Mn2 pairs at 2.90 Å and in all of the Mn1–Mn2 pairs at 2.90 Å.", "This is the lowest state found from 19 collinear starts. The list's distances and energies, per Mn or Cr atom, are from rougher runs with fewer k-points, on the structure relaxed from parallel spins. With the two compared states relaxed and with the full k-points, this state lies 14.9 meV per Mn or Cr atom below parallel spins. The order that is lowest in the list has no final run to set against this one, so the pattern of the opposed spins is in doubt. The list leaves out further states, from −11.1 up.", "The electrons with a U may settle in several states, and this is the lowest that a search found in this cell."]}}